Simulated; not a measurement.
{"material": "amorphous SiO₂/largely crystalline HfO₂ with an oxide layer of 50% Ge and 50% Ra", "family": "dipole layers between amorphous silica and largely crystalline hafnia", "design": {"dopant": "Ra", "codopant": "Ge", "share": 50}, "added_cations_1e14_per_cm2": {"Ge": 3.63, "Ra": 3.63}, "method": "Learned potentials made this structure. NEP89 quenched the two films, and PET-MAD relaxed them, and then, with every mass set to 25 u, melted the middle of the stack at 5000 K, held it at 3200 K for 4.5 ps, cooled it to 1400 K in 9 ps and then to 100 K, and relaxed it. r²SCAN at 500 eV (PAW, Γ point, dipole correction) then relaxed it for up to 12 steps, towards 0.12 eV/Å. Atoms tagged 0 stayed where the potentials put them, and those tagged 2 moved as one body. The undoped stacks' and crystalline oxides' values were calculated beforehand in the DFT code, with the same PAW files. A threshold shift is the vacuum step of a blank, which is the same stack with a layer of HfO₂, less this stack's.", "check_against_measurements": "This method missed its check: for six elements, differences between mean shifts were 0.32 V off, where 0.25 was allowed and predicting no change gives 0.44. That supports a large change's direction, and not its size. The other quantities are unchecked. No measured shift was compared for Ge. No measured shift was compared for Ra.", "limits": "There is no silicon channel, gate metal or fixed charge, and the layer was put at the interface by hand. The potentials have no explicit long-range electrostatics. PET-MAD's energies favour large dipoles more than r²SCAN's do, so it probably exaggerates differences between layers. The slab's free faces can set its gap. The melt's height is fixed by an assumed volume for each oxide, which the added thickness mostly repeats.", "note": "This is one small glass. Its step scatters from glass to glass by 0.6 to 1.2 V, depending on the layer, so only the mean of many is a prediction. A state's shares are as the DFT code divides it among the atoms, and another division would give other shares.", "zero_of_the_shifts": "The blank only adds HfO₂ to HfO₂, which should shift nothing, yet its vacuum step lies 0.26 ± 0.05 V from that of the stack with no layer, for an unknown cause. So the zero of these shifts is unsure by about that much, and those from the blank were mostly more negative than the measured ones.", "threshold_shift_of_all_cells_V": {"mean": -0.895, "standard_error": 0.082, "cells": 118, "mean_from_the_stack_with_no_layer": -0.644}, "r2SCAN": {"vacuum_step_hafnia_less_silica_eV": -0.592, "slab_gap_eV": 3.856, "highest_filled_state_shares": {"Si": 0.0, "O": 0.92, "Hf": 0.08, "Ge": 0.0, "Ra": 0.0}, "lowest_empty_state_shares": {"Si": 0.0, "O": 0.46, "Hf": 0.5, "Ge": 0.01, "Ra": 0.02}, "threshold_shift_V": -1.26, "largest_force_left_eV_per_angstrom": 0.179, "dopants": {"Ge": {"effective_coordination_number": 4.17, "oxygen_bond_angstrom": 1.774, "share_of_its_oxygens_on_Si": 0.25, "share_of_its_oxygens_on_Hf": 0.69}, "Ra": {"effective_coordination_number": 6.2, "oxygen_bond_angstrom": 2.804, "share_of_its_oxygens_on_Si": 0.22, "share_of_its_oxygens_on_Hf": 0.87}}, "Si_O_Si_bridges": 42, "oxygens_on_one_Si": 11, "O_O_bonds": 0}, "structure_from_the_learned_potentials": {"cell_angstrom": [10.5, 10.5, 30.0], "elements": "Si Si Si O O O O O Si O O O O O O O O O Si O Si O O O Si O O O O O Si O Si O O Si Si O Si Si Si O O O Si O O O Si O O Si O Si Si O O O O O O O O Si O O O Si Si O Si Si Hf O O Hf Hf O Hf O O O O O O Hf O Hf O Hf Hf O O Hf Hf O O O O Hf O O Hf O O O O Hf Hf Hf O Hf O O O O O Hf O O O O O Hf O Hf Hf O Hf O O O Hf O Hf O O O O O Hf O O O O Ge O Ge O O O O O Ge O Ra O Ra Ra Ra O O Ge O", "tags": "10100011001001011011010010101011010110001111011001101101000110010101100012212221222112122222121212221112112111221111212111212122111122222121112111111111111111111111", "positions_angstrom": [[6.009, 7.941, 11.452], [5.356, 6.507, 6.056], [5.577, 1.504, 9.405], [4.18, 5.397, 5.895], [1.628, 4.806, 5.823], [1.114, 8.47, 7.99], [4.461, 1.865, 10.543], [5.216, 6.796, 12.275], [8.049, 5.33, 6.268], [6.78, 2.412, 8.721], [8.043, 8.366, 13.876], [6.089, 2.103, 6.204], [2.906, 4.525, 8.119], [2.982, 5.362, 12.616], [0.042, 10.028, 6.191], [7.887, 5.088, 12.283], [9.476, 0.396, 16.019], [6.75, 5.894, 5.462], [3.069, 5.517, 9.384], [6.213, 9.236, 17.67], [1.043, 8.726, 6.398], [5.359, 8.18, 9.991], [2.514, 9.02, 5.838], [9.442, 9.755, 8.524], [0.303, 1.133, 9.721], [4.476, 9.098, 7.742], [0.669, 9.919, 10.221], [7.927, 3.803, 6.776], [2.706, 2.966, 12.067], [8.487, 1.21, 6.973], [8.582, 6.238, 11.331], [1.644, 1.855, 10.153], [0.017, 8.71, 9.148], [0.42, 4.225, 12.416], [3.513, 2.834, 6.182], [2.957, 1.702, 11.121], [6.966, 3.745, 12.614], [0.571, 7.324, 5.737], [4.574, 1.642, 6.555], [4.758, 7.742, 8.576], [4.479, 5.401, 11.985], [9.353, 1.409, 10.366], [6.666, 0.504, 10.176], [7.244, 2.66, 11.449], [0.358, 5.767, 6.176], [2.756, 0.195, 11.715], [0.574, 9.637, 12.985], [5.62, 6.753, 7.638], [9.351, 6.058, 8.702], [1.822, 5.067, 10.344], [8.825, 5.277, 9.997], [4.083, 9.208, 6.161], [4.372, 5.22, 10.351], [1.889, 4.387, 11.857], [9.804, 0.37, 7.395], [9.796, 7.395, 9.582], [4.896, 7.964, 5.437], [0.142, 5.61, 7.797], [4.504, 1.344, 8.16], [7.622, 3.386, 14.007], [5.919, 7.402, 15.774], [0.369, 1.413, 8.1], [4.37, 0.25, 5.737], [5.169, 8.2, 16.98], [9.456, 5.36, 5.441], [3.736, 8.879, 16.628], [3.315, 7.041, 8.742], [1.574, 9.58, 11.732], [7.86, 1.205, 11.085], [8.207, 6.273, 7.588], [3.06, 4.377, 6.496], [7.349, 2.369, 7.184], [7.044, 0.604, 16.905], [9.919, 5.208, 24.507], [6.422, 8.014, 24.562], [8.564, 9.899, 20.49], [1.172, 9.166, 24.131], [9.921, 10.458, 24.508], [8.17, 3.915, 24.136], [2.941, 4.742, 20.746], [1.171, 7.696, 22.741], [1.169, 5.171, 22.549], [2.92, 5.208, 24.503], [3.83, 1.735, 20.366], [2.73, 6.344, 16.945], [2.921, 1.332, 23.033], [2.639, 7.38, 20.401], [8.173, 9.165, 24.136], [6.418, 2.765, 24.563], [6.42, 1.329, 23.038], [1.17, 3.916, 24.131], [8.168, 2.444, 22.749], [6.522, 3.467, 20.609], [2.922, 6.582, 23.033], [7.003, 7.568, 19.173], [4.679, 10.421, 22.55], [6.643, 6.48, 20.846], [2.922, 8.018, 24.558], [4.676, 5.172, 22.551], [4.671, 3.915, 24.133], [6.673, 9.181, 20.401], [1.265, 5.428, 19.019], [0.583, 7.633, 20.164], [8.171, 7.695, 22.747], [7.513, 7.421, 11.105], [1.856, 8.014, 11.615], [8.17, 5.168, 22.553], [0.827, 7.652, 13.454], [10.111, 1.78, 19.135], [4.533, 3.515, 20.568], [4.673, 7.696, 22.745], [9.918, 1.329, 23.036], [4.328, 4.289, 18.672], [9.976, 6.087, 20.89], [0.715, 0.218, 18.386], [10.195, 3.228, 14.844], [8.17, 10.419, 22.553], [10.109, 9.346, 17.34], [6.42, 5.206, 24.51], [8.869, 8.308, 19.129], [0.164, 6.112, 14.642], [1.341, 2.571, 19.797], [1.169, 10.421, 22.549], [7.916, 4.827, 20.434], [9.924, 8.017, 24.559], [3.207, 5.979, 18.921], [4.674, 9.166, 24.134], [1.168, 2.444, 22.742], [0.913, 4.317, 20.606], [0.798, 7.978, 18.267], [9.623, 1.132, 20.951], [8.462, 0.406, 18.605], [6.422, 6.579, 23.037], [4.671, 2.446, 22.744], [9.92, 6.58, 23.035], [6.421, 10.456, 24.512], [2.922, 10.458, 24.502], [9.505, 3.696, 19.879], [2.919, 2.768, 24.557], [2.632, 7.549, 14.297], [9.511, 4.76, 13.748], [10.143, 8.962, 21.178], [9.921, 2.767, 24.56], [7.674, 5.674, 18.602], [5.94, 9.264, 12.379], [7.178, 9.857, 13.487], [7.971, 2.469, 16.681], [7.671, 7.443, 15.307], [8.577, 8.099, 16.626], [5.449, 1.564, 17.289], [6.675, 0.073, 14.978], [9.807, 6.652, 12.279], [0.872, 8.67, 15.825], [2.413, 7.801, 15.993], [8.152, 0.36, 12.43], [10.068, 5.544, 17.127], [4.988, 7.199, 18.318], [4.111, 9.672, 20.05], [6.106, 4.204, 16.379], [2.733, 1.924, 17.613], [0.119, 2.725, 17.345], [5.409, 4.218, 12.629], [9.585, 2.143, 16.029], [8.02, 5.757, 15.113]]}, "structure_after_r2SCAN": {"cell_angstrom": [10.5, 10.5, 30.0], "elements": "Si Si Si O O O O O Si O O O O O O O O O Si O Si O O O Si O O O O O Si O Si O O Si Si O Si Si Si O O O Si O O O Si O O Si O Si Si O O O O O O O O Si O O O Si Si O Si Si Hf O O Hf Hf O Hf O O O O O O Hf O Hf O Hf Hf O O Hf Hf O O O O Hf O O Hf O O O O Hf Hf Hf O Hf O O O O O Hf O O O O O Hf O Hf Hf O Hf O O O Hf O Hf O O O O O Hf O O O O Ge O Ge O O O O O Ge O Ra O Ra Ra Ra O O Ge O", "tags": "10100011001001011011010010101011010110001111011001101101000110010101100012212221222112122222121212221112112111221111212111212122111122222121112111111111111111111111", "positions_angstrom": [[6.058, 7.874, 11.451], [5.356, 6.507, 6.056], [5.62, 1.455, 9.396], [4.18, 5.397, 5.895], [1.628, 4.806, 5.823], [1.114, 8.47, 7.99], [4.527, 1.77, 10.55], [5.197, 6.764, 12.247], [8.049, 5.33, 6.268], [6.78, 2.412, 8.721], [8.26, 8.219, 13.804], [6.089, 2.103, 6.204], [2.906, 4.525, 8.119], [2.905, 5.384, 12.569], [0.042, 10.028, 6.191], [7.927, 4.952, 12.3], [9.996, 0.118, 15.838], [6.75, 5.894, 5.462], [3.062, 5.527, 9.373], [6.731, 8.864, 17.746], [1.043, 8.726, 6.398], [5.412, 8.153, 9.98], [2.514, 9.02, 5.838], [9.442, 9.755, 8.524], [0.34, 1.097, 9.73], [4.476, 9.098, 7.742], [0.697, 9.851, 10.253], [7.927, 3.803, 6.776], [2.83, 2.993, 11.968], [8.487, 1.21, 6.973], [8.626, 6.119, 11.367], [1.707, 1.797, 10.119], [0.017, 8.71, 9.148], [0.422, 3.933, 12.194], [3.513, 2.834, 6.182], [3.011, 1.662, 11.101], [6.934, 3.669, 12.652], [0.571, 7.324, 5.737], [4.574, 1.642, 6.555], [4.758, 7.742, 8.576], [4.459, 5.375, 11.966], [9.393, 1.38, 10.371], [6.737, 0.453, 10.124], [7.253, 2.557, 11.502], [0.358, 5.767, 6.176], [2.778, 0.194, 11.745], [0.835, 9.33, 13.057], [5.62, 6.753, 7.638], [9.351, 6.058, 8.702], [1.794, 5.089, 10.293], [8.84, 5.231, 9.968], [4.083, 9.208, 6.161], [4.346, 5.192, 10.332], [1.883, 4.326, 11.755], [9.804, 0.37, 7.395], [9.799, 7.393, 9.565], [4.896, 7.964, 5.437], [0.142, 5.61, 7.797], [4.504, 1.344, 8.16], [7.452, 3.282, 14.079], [6.336, 7.174, 15.731], [0.369, 1.413, 8.1], [4.37, 0.25, 5.737], [5.665, 7.851, 17.049], [9.456, 5.36, 5.441], [4.202, 8.556, 16.89], [3.315, 7.041, 8.742], [1.716, 9.456, 11.744], [7.902, 1.132, 11.099], [8.207, 6.273, 7.588], [3.06, 4.377, 6.496], [7.349, 2.369, 7.184], [7.561, 0.251, 17.006], [10.767, 4.894, 24.433], [7.27, 7.701, 24.489], [9.459, 9.561, 20.431], [2.02, 8.852, 24.058], [10.769, 10.144, 24.434], [9.018, 3.602, 24.062], [3.69, 4.534, 20.697], [2.019, 7.383, 22.667], [2.017, 4.858, 22.475], [3.768, 4.895, 24.429], [4.25, 1.425, 20.736], [3.353, 5.947, 16.9], [3.769, 1.019, 22.959], [3.356, 7.18, 20.101], [9.021, 8.852, 24.062], [7.266, 2.452, 24.49], [7.268, 1.016, 22.964], [2.018, 3.603, 24.057], [9.016, 2.131, 22.676], [7.173, 3.158, 20.5], [3.77, 6.269, 22.959], [7.813, 7.288, 19.043], [5.527, 10.108, 22.476], [7.484, 6.201, 20.768], [3.77, 7.705, 24.484], [5.524, 4.859, 22.477], [5.519, 3.602, 24.059], [7.585, 8.841, 20.31], [1.897, 5.264, 18.985], [1.318, 7.3, 19.844], [9.019, 7.382, 22.673], [7.541, 7.294, 11.121], [2.26, 7.972, 11.551], [9.018, 4.855, 22.479], [1.533, 7.386, 13.544], [10.861, 1.543, 19.002], [5.154, 3.149, 20.546], [5.521, 7.383, 22.671], [10.766, 1.016, 22.962], [4.887, 3.813, 18.609], [10.784, 5.817, 20.853], [1.356, -0.039, 18.151], [10.214, 3.068, 14.718], [9.018, 10.106, 22.479], [10.643, 9.146, 17.184], [7.268, 4.893, 24.436], [9.788, 7.93, 18.993], [0.706, 5.758, 14.382], [2.069, 2.42, 19.49], [2.017, 10.108, 22.475], [8.599, 4.496, 20.368], [10.772, 7.704, 24.485], [3.921, 5.625, 18.833], [5.522, 8.852, 24.06], [2.016, 2.131, 22.668], [1.621, 4.075, 20.522], [1.638, 7.767, 17.878], [10.459, 0.824, 20.828], [9.202, 0.012, 18.495], [7.27, 6.266, 22.963], [5.519, 2.133, 22.67], [10.768, 6.267, 22.961], [7.269, 10.142, 24.438], [3.77, 10.145, 24.428], [10.223, 3.406, 19.844], [3.767, 2.455, 24.483], [3.234, 7.368, 14.525], [9.716, 4.677, 13.635], [11.074, 8.645, 21.009], [10.769, 2.454, 24.486], [8.423, 5.353, 18.53], [6.074, 9.177, 12.412], [7.365, 9.702, 13.507], [8.415, 2.102, 16.721], [8.073, 7.324, 15.281], [8.927, 7.986, 16.636], [6.003, 1.046, 17.706], [6.975, -0.147, 15.063], [9.901, 6.448, 12.261], [1.229, 8.282, 15.587], [2.798, 7.536, 16.256], [8.252, 0.242, 12.397], [10.724, 5.198, 16.958], [5.706, 6.724, 18.283], [4.908, 9.441, 19.977], [6.693, 4.08, 16.508], [3.439, 1.554, 17.356], [0.638, 2.441, 17.125], [5.387, 4.18, 12.549], [9.977, 1.866, 15.925], [8.551, 5.669, 15.114]]}, "run_times": ["melt and quench of 2 cells with the learned potential PET-MAD, 64 runs (164 atoms): 2,034 to 4,594 s each on 4 vCPUs (AMD EPYC, Intel Xeon).", "r²SCAN relaxation, 128 runs (164 atoms): 271 to 3,019 s each on 16 vCPUs (AMD EPYC, Intel Xeon).", "HSE06 single point, 4 runs (164 atoms): 438 to 837 s each on 16 vCPUs (AMD EPYC, Intel Xeon)."]}